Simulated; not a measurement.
{"formula": "ZrCoIrIn", "space_group": "F-43m", "property": "surface energy and work function", "of": {"face": "(1 0 0)", "terminations": ["CoIr, with ZrIn at 1.61 Å beneath it as cut", "ZrIn, with CoIr at 1.61 Å beneath it as cut"]}, "method": {"name": "r²SCAN on a slab", "program": "dft", "known_error": "In our r²SCAN tests on four faces of Fe and Ni, work functions were 0.25 to 1.0 eV too low, and Fe's mean surface energy matched measurement; other magnets' are untested."}, "notes": ["The slab was started in the crystal's magnetic order, and no other was tried at the face.", "The surface stress is rough: in our test on one face of a metal, it went from 0.8 to 1.9 N/m with the mesh and the thickness.", "The moments are sizes, for each element's outermost atoms, however deep those lie. Each is within a sphere whose radius is about 0.4 of its atom's shortest bond, so a change in that bond at the face changes the value by that alone.", "The cut breaks 9.7 Co–In (2.78 Å), 9.7 Co–Ir (3.21 Å), 9.7 Ir–In (2.78 Å), 9.7 Zr–Co (2.78 Å), 9.7 Zr–In (3.21 Å) and 9.7 Zr–Ir (2.78 Å) bonds per nm², for the two new faces together.", "The slab's two sides differ, so its energy and stress are their means, and any pair of numbers is in the order of the terminations.", "The slab is bare and stoichiometric. A learned potential (PET-OMat) chose its cut and starting positions, from which r²SCAN relaxed it, with its middle held. A reconstruction may have been missed, and no other thickness was tried.", "The values leave out spin–orbit coupling.", "The remaining notes are on the crystal's structure and ground state.", "r²SCAN can give a metal moments that are too large, or that the real one lacks, and can choose the wrong order."], "values": {"mean_surface_energy_J_per_m2": 2.31, "work_function_eV": [4.39, 3.83], "mean_tensile_surface_stress_averaged_over_directions_N_per_m": 2.5, "outer_atoms_move_out_from_slab_middle_A": [{"Co": -0.09, "Ir": -0.14}, {"Zr": -0.09, "In": 0.1}], "moment_within_spheres_of_topmost_atoms_μB": [{"Co": 1.87}, {"Co": 1.63}], "their_moment_within_spheres_in_the_crystal_μB": [{"Co": 1.6}, {"Co": 1.6}]}, "structure": {"cell": {"a": 6.424}, "sites": [["Zr", "4a", 0, 0, 0], ["Co", "4c", 0.25, 0.25, 0.25], ["Ir", "4d", 0.75, 0.75, 0.75], ["In", "4b", 0.5, 0.5, 0.5]], "relaxed_in": "r²SCAN", "starting_structure": "a calculated one from the Open Quantum Materials Database", "slab": {"atoms": 16, "thickness_A": 12.8, "surface_cell": {"a": 4.54, "b": 4.54, "gamma": 90.0}}}, "ground_state": {"method": "r²SCAN", "program": "dft", "energy_above_hull_meV_per_atom": 0, "magnetic_order": "antiferromagnetic"}, "notes_on_the_results": {"notes": ["Another cut of this face gives 2.23 J/m²."]}, "run_times": {"this_property": ["The learned potential PET-OMat, first guess at the structure, which DFT may not use (8 atoms): 8 s on 4 vCPUs (AMD EPYC).", "The learned potential PET-OMat, screening and relaxations of candidate slabs, 3 runs (at most 96 atoms): from 25 s (1 face) to 1.8 min (8 faces) on 16 vCPUs, summing to 3.0 min.", "r²SCAN relaxation in a fixed cell, 5 runs (spin-polarised, cell with vacuum): from 7.7 min (16 atoms, 64 k-points, 6 steps) to 30 min (32 atoms, 36 k-points, 5 steps) on 16 vCPUs, summing to 1.8 h.", "r²SCAN single point, 9 runs (spin-polarised): from 57 s (8 atoms, 1,584 k-points) to 13 min (32 atoms, 81 k-points, cell with vacuum) on 16 vCPUs, summing to 50 min.", "Together these used 43 vCPU-hours.", "These runs were for 5 cuts of its faces together."]}}